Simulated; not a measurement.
{"reaction": "[Au(C₆H₅N₃)(H₂O)₃]³⁺ ⇌ [Au(C₆H₅N₃)(OH)(H₂O)₂]²⁺ + H⁺", "what": "Loss of a proton from Au(III) with 1 × benzotriazole, at a net charge of +3", "ligand": {"name": "benzotriazole", "as_a_neutral_molecule": "C₆H₅N₃", "SMILES_without_its_movable_protons,_and_with_its_donors_numbered": "c12ccccc1[n-:1][n:2][n:3]2"}, "about": "An equilibrium in water at 25 °C and infinite dilution, of the sort that decides what wet etches, cleans and polishes dissolve and keep in solution. A complex here has one central atom, and is given in its lowest form found, with whatever number of bound waters that has. Ions and ligands are crossed to fill series, so many of these species would really precipitate, polymerise or react further, or form too slowly to be seen, and none of that is considered.", "series": ["Loss of a proton from M(III) with 1 × benzotriazole, at a net charge of +3", "Loss of a proton from Au(III) with 1 × L, at a net charge of +3", "Loss of a proton from Au(III) with n × benzotriazole, at a net charge of +3", "Loss of a proton from Au(III) with 1 × benzotriazole, at a net charge of q"], "method": {"solvent": "There are two models of the water, both inside a continuum. The fuller one gives each solute 12 explicit outer waters, beyond any that are bound to its centre. The other has no outer waters. The continuum has no hydrogen bonds, and hydrates small or highly charged ions too weakly, so without outer waters a reaction that neutralises charge is often too favourable by many powers of ten.", "structures": "The learned potential OrbMol-v2, with a cheap continuum and corrections from DFT, searched the number of bound waters, the donors, the protons' places, the shape and the conformation. The lowest forms were then relaxed in B3LYP-D4 by PySCF, in C-PCM water with SMD's radii, with def2-SVP on H to F, def2-TZVP on heavier atoms (less the main groups' f functions), and diffuse functions on N, chalcogens and halogens. They were ranked by their free energy in ωB97M-V, the main method, less 8 kJ/mol for each bound water, which is our estimate of its gain from outer waters. The lowest was given outer waters, as were any close second and any likely form with one or two more bound waters, which may last only among outer ones. The lowest of those was then taken, by that method and the potential's vibrations, or by DFT's own where those were in doubt. It's used in every method. The model with no outer waters uses the form from which that cluster was begun, which needn't be its own lowest. Except under its clusters, a species is described below as it is with no outer waters.", "outer_waters": "The learned potential searched about 250 arrangements of the outer waters on that form, and B3LYP-D4 relaxed the whole of the likeliest cluster in which the solute keeps its protons and ligands. Its vibrations are from one-sided differences of DFT's forces, less the potential's estimate of their anharmonic error. A solute X has the chemical potential of X(H₂O)₁₂, less that of (H₂O)₁₂ at a twelfth of the liquid's concentration. One minimum so stands for the liquid's many arrangements. Bound waters may come off as it relaxes, which leaves more than 12 outer ones, and those further ones are subtracted at water's own chemical potential. The solute's conformation isn't searched again among the waters, so it may keep an inner hydrogen bond that they would really open. A free ligand, or an ion with only water's ligands, usually has the mean of two or three independent searches. Any CCSD(T) value with outer waters is ωB97M-V's, plus what CCSD(T) changes in the reaction without them, in which each proton is for this counted as H₃O⁺ less H₂O. There is none if a species has another form among the waters.", "free_energies": "All methods share the terms for nuclear motion: a rigid rotor with B3LYP-D4's unscaled harmonic vibrations, from differences of its forces, with Grimme's free-rotor entropy for modes under about 100 cm⁻¹. Small imaginary wavenumbers, which waters' nearly free turns often give, count as real. The terms include the spin's multiplicity and the symmetry number, which for a complex and its clusters is that of its donors on the nearest ideal polyhedron, halved if it's chiral and its ligand isn't. A linear complex has the whole molecule's, if that is larger. Other forms, conformers and orbital degeneracy aren't counted. Solutes are at 1 mol/L, and water is the pure liquid.", "energies": "Final energies are single points by PySCF, in the def2-TZVPD basis with density fitting, in SMD's continuum of water at 25 °C, with SMD18's radii for Br and I and at least 2 Å for each metal. Elements past Kr have def2's scalar-relativistic core potentials, and there is no other relativity, no spin–orbit coupling and no counterpoise correction. The second continuum is C-PCM, with 1.2 times the van der Waals radii (1.32 Å for H, and at least 2.4 Å for metals) and no surface tensions. The values in a vacuum are on the same structures. There most ions with two or more negative charges don't bind their last electrons, which only the basis holds in. CCSD(T) is a composite estimate of its basis limit in a vacuum, with ωB97M-V's solvation energy added: Hartree–Fock in quadruple zeta, MP2's correlation extrapolated from triple and quadruple zeta (both by PySCF), and Psi4's DLPNO-CCSD(T) less its local MP2 in triple zeta, with its normal cut-offs, but for a tight one on pairs and looser ones on triples. The bases are jun-cc-pV(n+d)Z for H, B to F and Al to Cl, cc-pwCVnZ for the d block, and aug-cc-pwCVnZ less its highest diffuse shell for the heavier p block, with core potentials from Cu on. The d block's outer cores and the heavier p block's d shells are correlated, and other cores are frozen. On 14 small reactions of ours, the local approximation was 0.014 eV (0.6% of their mean size) from canonical CCSD(T) on average, and at most 0.04 eV (3%), and bound every complex a little too weakly.", "water": "With outer waters, a water molecule's chemical potential is the step from (H₂O)₁₂ to (H₂O)₁₃, by the means of about 16 searches of each. Without them, it's that of one molecule in the continuum, at 55.34 mol/L.", "protons": "With outer waters, the proton's chemical potential is calculated, as the step from (H₂O)₁₂ to H⁺(H₂O)₁₂. Without them it isn't calculated: its hydration free energy is −1112.5 kJ/mol, which Tissandier and colleagues derived from measurements (as given by Kelly, Cramer and Truhlar, J. Phys. Chem. B 111, 408).", "properties": "Charges, spins and Wiberg's bond orders are of ωB97M-V's orbitals in SMD, in intrinsic atomic orbitals that are built on the free atoms' Hartree–Fock orbitals. The frontier levels are that calculation's too, where the lowest empty one is often a diffuse state, and the dipole is about the centre of mass.", "tests": "Of 464 species that were searched again with twice the starts, 13 came out over 14 kJ/mol lower with outer waters, which is 2.5 powers of ten in a constant, and 13 as much higher. The largest fall was 25 kJ/mol. Of 925 searches of outer waters on ions that had several, 1 ended over 25 kJ/mol above their middle one, or the lower of two. Such a stray is left out, but wouldn't be noticed in a complex with a ligand, which nearly always has only one. In 189 reactions with no outer waters, ωB97M-V/def2-QZVPPD was 2.9 kJ/mol from the main method on average (4.2% of their free energies' mean size). In 189 reactions with no outer waters, ωB97M-V by Psi4 was 0.9 kJ/mol from the main method on average (1.3% of their free energies' mean size).", "runs": "The runs below include those on rival forms, whose warnings needn't apply to the forms that are used."}, "results": [{"model": "with 12 outer waters", "equation": "[Au(C₆H₅N₃)(H₂O)₃]³⁺ ⇌ [Au(C₆H₅N₃)(OH)(H₂O)₂]²⁺ + H⁺", "known_error": "Against 183 pKa values of complexes and oxoacids that were measured, or follow from measured constants, ωB97M-V's values with 12 outer waters were 1.6 powers of ten off on average (26% of their mean size), with a mean error of −0.3. The other methods' average misses were: PBE0-D3(BJ) 2.2, r²SCAN-D4 2.6, CCSD(T) 2.1 (on 81). Between like-charged cases that differ only in the ion or the ligand, the 1548 changes were off by 55% of their measured mean size, and 90% of the 1221 of a power of ten or more had the right sign. Within one oxidation state, the 563 changes were off by 80% of their measured mean size, and 85% of the 362 of a power of ten or more had the right sign. The check of ωB97M-V, whose marks were 2 powers of ten, 50% and 85%, was missed. For the 15 with this case's charges, the mean error was −0.6, with a standard deviation of 1.4. Too few have this ion or this ligand to give an error for those.", "scatter": "Independent searches of one solute's outer waters scatter by about 6 kJ/mol, which here is a standard deviation of about 1.4 in the value.", "pKa": {"ωB97M-V": -4.7, "PBE0-D3(BJ)": -4.4, "r²SCAN-D4": -4.3, "CCSD(T)": -6.7}, "agreement": "The 4 methods agree in sign, and span 2.4, or 51% of ωB97M-V's value. They share the structures and the model of the water, whose errors aren't in that spread."}, {"model": "with no outer waters", "equation": "[Au(C₆H₅N₃)(H₂O)₃]³⁺ ⇌ [Au(C₆H₅N₃)(OH)(H₂O)₂]²⁺ + H⁺", "known_error": "Against 184 pKa values of complexes and oxoacids that were measured, or follow from measured constants, ωB97M-V's values with no outer waters were 3.7 powers of ten off on average (61% of their mean size), with a mean error of −1.6. The other methods' average misses were: PBE0-D3(BJ) 3.7, r²SCAN-D4 3.6, LC-ωPBE-D3(BJ) 3.8, CCSD(T) 4.3 (on 98). Between like-charged cases that differ only in the ion or the ligand, the 1583 changes were off by 91% of their measured mean size, and 87% of the 1256 of a power of ten or more had the right sign. Within one oxidation state, the 564 changes were off by 118% of their measured mean size, and 85% of the 363 of a power of ten or more had the right sign. The check of ωB97M-V, whose marks were 2 powers of ten, 50% and 85%, was missed. For the 15 with this case's charges, the mean error was −6.8, with a standard deviation of 3.8. Too few have this ion or this ligand to give an error for those.", "pKa": {"ωB97M-V": -19.2, "PBE0-D3(BJ)": -17.1, "r²SCAN-D4": -18.6, "LC-ωPBE-D3(BJ)": -16.2, "CCSD(T)": -19.6}, "agreement": "The 5 methods agree in sign, and span 3.4, or 18% of ωB97M-V's value. They share the structures and the model of the water, whose errors aren't in that spread.", "in_another_continuum": {"ωB97M-V in C-PCM": -31.0}}], "free_energy's_parts_kJ_per_mol": {"ωB97M-V energy in a vacuum": 74.5, "ωB97M-V SMD solvation": 993.2, "the protons' cited hydration": -1112.5, "B3LYP-D4 nuclear motion, with spin and symmetry": -64.8, "total with no outer waters": -109.6, "ωB97M-V change to the model with outer waters": 82.7, "total with 12 outer waters": -27.0}, "species": [{"species": "[Au(C₆H₅N₃)(H₂O)₃]³⁺", "spin": "singlet", "spins_tried": ["singlet"], "coordination_number": 4, "shape": "square planar", "opposite_each_other": ["H₂O and H₂O", "H₂O and ring N (like atom 1) of C₆H₅N₃"], "bonds_to_the_centre": [{"donor": "ring N (like atom 1) of C₆H₅N₃", "B3LYP-D4_lengths_Å": [1.982], "ωB97M-V_bond_orders": [0.52]}, {"donor": "H₂O", "B3LYP-D4_lengths_Å": [2.014, 2.017, 2.041], "ωB97M-V_bond_orders": [0.4, 0.4, 0.33]}], "ωB97M-V_charges_e": {"Au": 1.57, "C₆H₅N₃": 0.48, "H₂O, on average": 0.31}, "the_ligands'_movable_protons_are_on": {"ring N (like atom 1)": 1}, "most_positive_proton": {"on": "O", "ωB97M-V_charge_e": 0.484, "B3LYP-D4_bond_length_Å": 0.982}, "ωB97M-V_levels_eV": {"highest filled": -9.799, "lowest empty": -2.935}, "ωB97M-V_dipole_D": 10.36, "ωB97M-V_SMD_solvation_energy_kJ_per_mol": -1858.0, "CCSD_T1_diagnostic": 0.0142, "B3LYP-D4_zero_point_energy_kJ_per_mol": 497.0, "symmetry_number": 2, "searched": {"relaxations by the learned potential": 220, "constitutions ranked by DFT": 8, "forms that DFT began to relax": 8}, "B3LYP-D4_harmonic_wavenumbers_cm⁻¹": "66 95 117 168 177 183 185 202 212 226 248 270 290 328 444 468 500 510 540 556 572 658 660 717 718 775 784 788 801 811 884 917 953 988 996 1016 1019 1041 1072 1134 1150 1217 1271 1320 1336 1375 1430 1431 1480 1548 1592 1597 1632 1651 1672 3204 3213 3224 3230 3533 3599 3611 3634 3673 3677 3701", "B3LYP-D4_atoms_Å": "Au 0.000 0.000 0.000; C 0.111 0.855 4.064; C 0.447 1.656 5.165; C 1.136 2.822 4.872; C 1.483 3.185 3.541; C 1.152 2.397 2.451; C 0.452 1.217 2.744; N -0.051 0.194 1.972; N -0.642 -0.720 2.684; N -0.552 -0.337 3.930; H 0.176 1.370 6.182; H 1.425 3.488 5.688; H 2.028 4.117 3.378; H 1.411 2.665 1.426; O -2.014 0.024 0.014; O 2.012 -0.086 0.102; O 0.028 -0.271 -2.023; H -0.960 -0.926 4.662; H -2.374 0.910 -0.207; H -2.389 -0.609 -0.637; H 2.425 0.805 0.143; H 2.400 -0.548 -0.672; H 0.810 0.134 -2.455; H -0.762 0.103 -2.466", "its_clusters_with_outer_waters": [{"hydrogen_bonds_given_to_the_outer_waters": 7, "hydrogen_bonds_taken_from_them": 1, "ωB97M-V_charge_on_them_e": 0.96, "B3LYP-D4_bonds_to_the_centre_Å": {"ring N (like atom 1) of C₆H₅N₃": [1.999], "H₂O": [1.999, 2.004, 2.008]}, "ωB97M-V_chemical_potential_less_that_with_no_outer_waters_kJ_per_mol": -138.8}], "the_first_cluster's_B3LYP-D4_atoms_Å": "Au 0.000 0.000 0.000; C 0.720 1.013 3.982; C 1.189 1.887 4.977; C 1.724 3.083 4.527; C 1.794 3.410 3.144; C 1.334 2.550 2.160; C 0.794 1.335 2.612; N 0.241 0.253 1.968; N -0.147 -0.661 2.815; N 0.133 -0.223 4.016; H 1.129 1.632 6.035; H 2.104 3.804 5.255; H 2.224 4.371 2.854; H 1.383 2.792 1.098; O -1.973 -0.203 0.314; O 1.972 0.243 -0.217; O -0.267 -0.256 -1.969; H -0.111 -0.819 4.855; H -2.515 0.539 -0.149; H -2.344 -1.083 -0.065; H 2.160 0.943 -0.983; H 2.401 -0.633 -0.537; H 0.618 -0.378 -2.506; H -0.786 0.587 -2.374; O -1.472 1.737 -2.839; H -0.879 2.492 -2.608; H -2.241 1.800 -2.224; O -0.482 -1.711 6.199; H -0.174 -2.631 6.151; H -1.438 -1.779 6.356; O 1.804 -0.688 -3.364; H 2.366 -1.208 -2.746; H 1.435 -1.336 -4.017; O -5.027 -0.549 -1.718; H -5.129 -0.665 -2.675; H -4.415 -1.265 -1.434; O 3.096 -1.842 -1.196; H 4.086 -1.826 -1.088; H 2.797 -2.711 -0.883; O 0.384 3.641 -2.122; H 0.487 4.418 -2.695; H 0.240 4.002 -1.231; O 2.443 1.820 -2.111; H 2.284 1.213 -2.860; H 1.728 2.501 -2.160; O 0.520 -2.539 -4.914; H 0.058 -2.193 -5.693; H -0.186 -2.729 -4.261; O -3.445 1.463 -0.960; H -4.131 0.813 -1.286; H -3.916 2.149 -0.462; O -3.070 -2.286 -0.717; H -3.284 -3.018 -0.117; H -2.465 -2.653 -1.411; O -1.167 -2.842 -2.593; H -0.835 -1.949 -2.354; H -0.557 -3.458 -2.155; O 5.772 -1.757 -0.930; H 6.202 -1.381 -1.716; H 6.058 -1.187 -0.199"}, {"species": "[Au(C₆H₅N₃)(OH)(H₂O)₂]²⁺", "spin": "singlet", "spins_tried": ["singlet"], "coordination_number": 4, "shape": "square planar", "opposite_each_other": ["H₂O and OH", "H₂O and ring N (like atom 1) of C₆H₅N₃"], "bonds_to_the_centre": [{"donor": "ring N (like atom 1) of C₆H₅N₃", "B3LYP-D4_lengths_Å": [1.986], "ωB97M-V_bond_orders": [0.48]}, {"donor": "OH", "B3LYP-D4_lengths_Å": [1.942], "ωB97M-V_bond_orders": [0.62]}, {"donor": "H₂O", "B3LYP-D4_lengths_Å": [2.053, 2.078], "ωB97M-V_bond_orders": [0.31, 0.27]}], "ωB97M-V_charges_e": {"Au": 1.5, "C₆H₅N₃": 0.42, "H₂O, on average": 0.25, "OH": -0.41}, "the_ligands'_movable_protons_are_on": {"ring N (like atom 1)": 1}, "most_positive_proton": {"on": "O", "ωB97M-V_charge_e": 0.469, "B3LYP-D4_bond_length_Å": 0.978}, "ωB97M-V_levels_eV": {"highest filled": -9.68, "lowest empty": -1.833}, "ωB97M-V_dipole_D": 8.29, "ωB97M-V_SMD_solvation_energy_kJ_per_mol": -864.8, "CCSD_T1_diagnostic": 0.0144, "B3LYP-D4_zero_point_energy_kJ_per_mol": 457.5, "symmetry_number": 1, "searched": {"relaxations by the learned potential": 220, "constitutions ranked by DFT": 12, "forms that DFT began to relax": 9}, "B3LYP-D4_harmonic_wavenumbers_cm⁻¹": "7 72 79 86 106 141 157 165 201 204 222 230 274 331 442 455 466 474 554 575 616 658 665 671 679 713 773 786 800 860 883 893 918 993 1014 1039 1072 1088 1133 1149 1213 1269 1318 1340 1374 1430 1432 1482 1548 1591 1598 1652 1674 3202 3212 3226 3229 3540 3653 3666 3722 3736 3738", "B3LYP-D4_atoms_Å": "Au 0.000 0.000 0.000; C -1.650 -3.676 -1.045; C -1.809 -4.770 -1.909; C -1.065 -4.726 -3.077; C -0.197 -3.641 -3.384; C -0.039 -2.560 -2.533; C -0.790 -2.601 -1.348; N -0.907 -1.745 -0.276; N -1.737 -2.200 0.620; N -2.186 -3.345 0.171; H -2.476 -5.597 -1.667; H -1.145 -5.550 -3.790; H 0.362 -3.667 -4.322; H 0.622 -1.722 -2.758; O -1.806 0.982 -0.306; O 1.723 -0.859 0.257; O 0.973 1.794 0.224; H -2.860 -3.870 0.734; H -2.311 1.095 0.523; H -1.687 1.877 -0.681; H 1.582 -1.812 0.402; H 1.806 1.701 0.731; H 0.433 2.461 0.693", "its_clusters_with_outer_waters": [{"hydrogen_bonds_given_to_the_outer_waters": 6, "hydrogen_bonds_taken_from_them": 1, "ωB97M-V_charge_on_them_e": 0.6, "B3LYP-D4_bonds_to_the_centre_Å": {"ring N (like atom 1) of C₆H₅N₃": [1.995], "OH": [1.96], "H₂O": [2.019, 2.038]}, "ωB97M-V_chemical_potential_less_that_with_no_outer_waters_kJ_per_mol": -63.1}], "the_first_cluster's_B3LYP-D4_atoms_Å": "Au 0.000 0.000 0.000; C -1.906 -3.568 -1.001; C -2.506 -4.436 -1.928; C -2.563 -3.980 -3.235; C -2.044 -2.711 -3.617; C -1.451 -1.853 -2.706; C -1.394 -2.312 -1.380; N -0.890 -1.771 -0.222; N -1.055 -2.578 0.792; N -1.658 -3.650 0.342; H -2.900 -5.408 -1.628; H -3.018 -4.611 -4.001; H -2.118 -2.409 -4.664; H -1.049 -0.880 -2.988; O -1.754 0.876 -0.555; O 1.693 -0.854 0.495; O 0.916 1.791 0.174; H -1.886 -4.435 1.012; H -2.194 1.431 0.168; H -1.589 1.499 -1.361; H 1.719 -1.752 0.079; H 1.596 1.804 0.929; H 0.257 2.553 0.406; O -0.571 3.745 0.873; H -1.458 3.384 1.108; H -0.115 3.992 1.718; O -0.730 4.803 -1.656; H -0.609 4.559 -0.709; H 0.124 5.161 -1.939; O -4.048 2.282 -3.021; H -4.334 1.357 -3.069; H -3.065 2.243 -2.986; O 0.978 4.169 3.055; H 1.554 3.386 2.897; H 0.574 4.019 3.923; O 2.502 1.988 2.232; H 2.462 1.100 2.681; H 3.440 2.156 2.049; O -2.260 -5.700 2.019; H -2.956 -5.485 2.661; H -1.512 -6.005 2.558; O 2.251 -0.539 3.112; H 1.978 -0.790 2.191; H 1.472 -0.702 3.665; O 0.920 1.055 -3.513; H 0.694 0.271 -4.039; H 1.378 0.699 -2.735; O -2.964 2.463 1.108; H -3.392 2.106 1.901; H -3.686 2.842 0.529; O -4.705 3.477 -0.638; H -5.646 3.328 -0.463; H -4.523 3.023 -1.501; O -1.317 2.334 -2.596; H -1.053 3.251 -2.316; H -0.515 1.912 -2.993; O 1.789 -3.349 -0.680; H 1.394 -3.339 -1.567; H 2.702 -3.642 -0.825"}], "run_times": ["a search by a learned potential (OrbMol-v2, with a cheap continuum), with single points and forces by B3LYP-D4 in C-PCM water in PySCF, 2 runs (23 to 27 atoms): 386 to 416 s each on 16 vCPUs (AMD EPYC).", "relaxation of the likeliest forms by B3LYP-D4 in C-PCM water, in PySCF, 2 runs (23 to 24 atoms): 1,307 to 1,358 s each on 8 vCPUs (AMD EPYC).", "a search by a learned potential (OrbMol-v2, with a cheap continuum), with single points by B3LYP-D4 in C-PCM water in PySCF (3 atoms): 18 s on 8 vCPUs (AMD EPYC).", "relaxation of the likeliest forms by B3LYP-D4 in C-PCM water, in PySCF (3 atoms): 17 s on 4 vCPUs (AMD EPYC).", "vibrations by B3LYP-D4 in C-PCM water, in PySCF (3 atoms): 5 s on 4 vCPUs (AMD EPYC).", "def2-TZVPD single points in PySCF, in four functionals in SMD water, and in ωB97M-V also in C-PCM and a vacuum, 9 runs (3 to 24 atoms): 11 to 1,426 s each on 4 vCPUs (AMD EPYC, Intel Xeon).", "vibrations by B3LYP-D4 in C-PCM water, in PySCF, 2 runs (23 to 24 atoms): 863 to 1,010 s each on 16 vCPUs (AMD EPYC).", "a search of outer waters by a learned potential (OrbMol-v2, with a cheap continuum), 2 runs (59 to 60 atoms): 960 to 1,589 s each on 32 vCPUs (AMD EPYC, Intel Xeon).", "relaxation with outer waters by B3LYP-D4 in C-PCM water, in PySCF, 2 runs (59 to 60 atoms): 1,398 to 2,099 s each on 16 vCPUs (AMD EPYC, Intel Xeon).", "vibrations with outer waters by B3LYP-D4 in C-PCM water, in PySCF, 6 runs (59 to 60 atoms): 1,824 to 2,480 s each on 32 vCPUs (AMD EPYC, Intel Xeon).", "def2-TZVPD single points in PySCF, in three functionals in SMD water, 2 runs (59 to 60 atoms): 1,333 to 1,600 s each on 32 vCPUs (AMD EPYC)."]}